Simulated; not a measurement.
{"material": "amorphous Hf₇₄Si₂₆ oxynitride with 11% N", "nominal_atomic_percent": {"Hf": 25.55, "N": 7.2, "O": 58.27, "Si": 8.98}, "how_its_cells_were_made": "The learned potential PET-MAD-S 1.6 cooled 6 melts of about 100 atoms (starting temperature 4100 to 4500 K) at 90 to 280 K/ps, with its pressure corrected to DFT's, to 45% of their starting temperature, and then to 300 K in a few ps. VASP, in r²SCAN+rVV10 without spin, then relaxed each glass's atoms and volume at 0 K. Springs kept the hot anions from pairing. So fast a quench leaves more disorder than a real glass has, and the composition may really crystallise or unmix.", "cell": "Number 3 of 6. One cell's values scatter about the glass's.", "atoms_in_the_cell": {"Hf": 26, "N": 8, "O": 58, "Si": 9}, "structure": {"method": "A learned potential's quench, last relaxed in r²SCAN+rVV10 by our DFT code.", "cubic_cell_side_angstrom": 10.749, "positions_angstrom": {"Hf": [[2.38, 8.73, 7.91], [3.4, 6.02, 6.03], [8.56, 1.31, 4.57], [7.27, 5.02, 5.57], [5.59, 3.91, 8.22], [8.44, 9.59, 1.85], [0.37, 10.24, 5.96], [0.71, 3.02, 10.33], [7.94, 9.5, 6.91], [5.77, 8.05, 4.52], [3.74, 1.28, 1.4], [2.93, 0.1, 4.42], [3.0, 0.99, 9.19], [6.08, 7.21, 7.83], [8.22, 1.58, 8.12], [5.26, 0.2, 6.8], [0.6, 6.77, 0.03], [3.28, 6.58, 2.58], [3.27, 5.78, 9.37], [10.46, 6.93, 7.04], [6.24, 10.17, 10.41], [2.76, 2.79, 6.52], [10.29, 10.28, 9.93], [4.89, 3.01, 4.17], [5.9, 7.06, 0.41], [10.5, 1.33, 2.19]], "N": [[3.88, 5.83, 0.67], [5.98, 9.01, 6.55], [4.75, 9.98, 4.38], [8.19, 7.86, 8.11], [0.64, 3.73, 6.3], [2.28, 1.94, 0.16], [8.68, 0.75, 2.56], [9.17, 10.09, 5.19]], "O": [[6.79, 3.87, 3.68], [2.74, 10.31, 2.16], [1.45, 4.96, 10.1], [9.4, 8.26, 2.97], [0.13, 10.07, 1.39], [8.66, 3.3, 5.5], [9.36, 5.54, 6.01], [9.83, 2.97, 8.64], [7.75, 6.56, 10.49], [7.03, 5.32, 7.54], [7.0, 6.32, 3.73], [0.26, 8.88, 7.62], [6.86, 8.72, 0.99], [4.23, 2.07, 7.92], [8.26, 10.5, 10.73], [10.13, 6.35, 9.1], [6.62, 0.07, 8.5], [0.99, 10.02, 3.8], [6.37, 1.38, 4.0], [3.5, 4.59, 7.66], [1.86, 5.15, 2.73], [9.81, 8.28, 10.52], [5.11, 7.51, 2.36], [1.49, 2.32, 8.3], [10.08, 1.33, 6.74], [10.43, 1.9, 4.06], [4.47, 3.74, 10.02], [1.53, 10.28, 9.28], [3.31, 1.8, 3.34], [7.36, 0.92, 6.4], [5.58, 0.21, 1.78], [3.88, 7.25, 7.72], [4.72, 3.05, 1.75], [5.56, 8.41, 9.63], [4.49, 0.48, 10.38], [6.26, 5.02, 1.25], [9.16, 10.54, 8.36], [2.15, 7.5, 9.68], [5.52, 6.4, 5.9], [3.54, 7.28, 4.49], [10.57, 7.96, 5.3], [6.95, 2.77, 8.96], [3.31, 4.12, 5.16], [5.82, 3.62, 6.06], [10.42, 5.81, 1.44], [1.74, 1.09, 5.86], [7.93, 7.86, 5.36], [7.04, 9.51, 3.45], [4.18, 1.53, 5.56], [0.17, 3.33, 1.6], [5.37, 5.88, 9.26], [10.32, 1.38, 10.71], [4.66, 5.06, 3.31], [10.26, 4.64, 3.81], [1.66, 7.9, 1.84], [3.79, 10.21, 7.97], [1.63, 6.61, 6.92], [2.27, 9.39, 6.0]], "Si": [[1.36, 9.44, 2.29], [0.09, 2.61, 7.4], [0.34, 4.75, 2.45], [5.91, 10.7, 3.36], [4.74, 4.33, 0.75], [8.8, 7.27, 9.55], [6.24, 5.18, 2.9], [10.08, 4.16, 5.34], [9.22, 8.47, 4.55]]}}, "density": {"method": "The volume that VASP's r²SCAN+rVV10 gave after the learned potential's quench.", "known_error": "It was 4% from the measured density (root mean square) in 45 oxide glasses and dense films.", "g_per_cm3": 7.93}, "thermal_conductivity": {"method": "Calculated by the harmonic theory of Allen and Feldman, in r²SCAN+rVV10 without spin, by our plane-wave PAW DFT code. That relaxed the cell's atoms again at its volume, to 0.003 eV/Å, and found its force constants by perturbation theory, at 500 eV and Γ. They were interpolated to 4×4×4 wavevectors, with the long-ranged forces of the Born charges. A mode's diffusivity sums its couplings to the others by the heat flux, and we gave that sum's delta function a Gaussian's standard deviation of 1.2 meV, which is four spacings of the lower half of the modes. The modes have Bose–Einstein statistics, and the structure is frozen at every temperature. Anharmonicity, the long free paths of sound waves, any electrons' heat and a film's interfaces are left out.", "known_error": "It usually reads low, and it failed its check on films. For about 55 bulk oxide glasses at room temperature, it gave a median 0.8 of the measured value, and 0.65 to 1.1 for eight in ten. About a quarter of those were measured as diffusivities, which we multiplied by our own heat capacities. For 19 oxide and nitride films the median was 0.8 too, but that range was 0.5 to 1.6, and it predicted the changes between one laboratory's films no better than assuming none. In–Zn and In–Ga–Zn oxides read 0.45 to 0.75, and no oxide of Hf or Zr could be checked. Other temperatures are nearly unchecked, and the cold values can be much lower still, as Si₃N₄'s was at 100 K.", "at_300_k_w_per_m_k": 0.707, "along_x_y_and_z_at_300_k_w_per_m_k": [0.684, 0.676, 0.761], "by_temperature_w_per_m_k": {"100 K": 0.337, "150 K": 0.469, "200 K": 0.572, "250 K": 0.65, "300 K": 0.707, "400 K": 0.781, "500 K": 0.823, "600 K": 0.849}}, "dielectric_response": {"method": "Perturbation theory in r²SCAN+rVV10 by our DFT code, on a shifted 2×2×2 mesh, with the ions' part from the harmonic modes at Γ. One soft mode can dominate that part in a cell.", "known_error": "These weren't themselves checked against measurements. In 356 oxide cells both constants were a median 2% above those of a method in VASP, whose static constant erred by about 25% against measured oxides. That one was 1.6 to 1.8 times too high for five of nine films with much La or Zr, and only 0.4 to 0.6 of the four highest measured constants, those of Nb₂O₅, SrTa₂O₆, LaLuO₃ and a bismuth borate.", "electronic_dielectric_constant": 4.17, "static_dielectric_constant": 15.9, "mean_born_charges_e": {"Hf": 4.84, "N": -2.73, "O": -2.32, "Si": 3.38}}, "notes_on_the_results": {"remarks": ["1 of the 6 melts showed Bragg peaks at first, and ended amorphous only when cooled again, faster."]}, "run_times": ["r²SCAN+rVV10 relaxation, perturbation theory with a field and Allen–Feldman sums in our DFT code (101 atoms): 664 s on 16 vCPUs (AMD EPYC)."]}